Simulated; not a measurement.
{"formula": "K3Ag3Ta2S8", "space_group": "C2/c", "property": "relaxed structure and formation energy", "method": {"name": "r²SCAN+rVV10", "program": "dft"}, "notes": ["The values with spin–orbit coupling rest on a further run, with no atom moved. All the others leave it out.", "The hull is built from a list of measured and predicted phases of these elements, in the same method. Most of those were relaxed by a learned potential and then loosely by DFT, which in a few left the potential's cell as it was.", "In our tests the cohesive energies of 22 transition metals missed by 0.4 eV per atom on average, and a compound carries its elements' errors in proportion.", "A label such as K1 counts that element's sites, in the structure's order.", "The formation energy is relative to bcc K, fcc Ag, bcc Ta and orthorhombic S₈.", "Our list of phases has no other structure of this formula, so none was compared.", "r²SCAN+rVV10 puts Cu's and Ag's filled d levels too high, so such a compound's gap is typically 0.6 to 1.1 eV too narrow, and can close."], "caution": "Some of these results are doubtful; see the notes after them.", "values": {"formation_energy_eV_per_atom": -1.028, "energy_above_hull_meV_per_atom": 0, "cohesive_energy_eV_per_atom": 4.38, "band_gap_eV": 2.53, "gap_is_direct": true, "least_direct_gap_eV": 2.53, "density_g_per_cm3": 4.08, "volume_Å3_per_atom": 26.94, "magnetic_order": "none", "formation_energy_with_spin_orbit_eV_per_atom": -1.026, "band_gap_with_spin_orbit_eV": 2.5, "least_direct_gap_with_spin_orbit_eV": 2.5, "dimensions_of_bonding": 3, "is_polar": false, "nearest_neighbours_Å": {"Ta–S": 2.27, "Ag–S": 2.52, "K–S": 3.21}, "neighbours": {"K1": "8 S at 3.28 to 3.70 Å", "K2": "8 S at 3.21 to 3.84 Å, 1 Ta at 3.79 Å and 1 Ag at 3.81 Å [1 more S at 4.09 Å]", "Ag1 and Ag2": "4 S at 2.52 to 2.60 Å and 2 Ta at 2.97 to 2.99 Å [AgS₄, with angles of 95 to 126°]", "Ta": "4 S at 2.27 to 2.32 Å and 3 Ag (2 at 2.97 and 1 at 2.99 Å) [TaS₄ tetrahedron, angles 106 to 112°]", "S1": "1 Ta at 2.31 Å, 2 Ag at 2.53 and 2.60 Å and 3 K (1 at 3.28, 1 at 3.70 and 1 at 3.84 Å)", "S2": "1 Ta at 2.32 Å, 2 Ag at 2.52 and 2.56 Å and 2 K at 3.30 and 3.39 Å", "S3": "1 Ta at 2.28 Å, 1 Ag at 2.58 Å (Ta–S–Ag 75°) and 4 K at 3.27 to 3.51 Å", "S4": "1 Ta at 2.27 Å, 1 Ag at 2.53 Å (Ta–S–Ag 77°) and 3 K (1 at 3.21, 1 at 3.39 and 1 at 3.73 Å)"}, "lowest_mixture_of_other_formulas": [{"formula": "K2AgTaS4", "space_group": "Fddd", "share_of_atoms": 0.75, "formation_energy_eV_per_atom": -1.183, "structure_is_from": "the Materials Project"}, {"formula": "AgTaS3", "space_group": "Cmcm", "share_of_atoms": 0.156, "formation_energy_eV_per_atom": -0.815, "structure_is_from": "the Materials Project"}, {"formula": "Ag2S", "space_group": "P2_1/c", "share_of_atoms": 0.094, "formation_energy_eV_per_atom": -0.107, "structure_is_from": "the Materials Project"}], "energy_above_that_mixture_meV_per_atom": -3}, "measured": ["Measured at an unlisted temperature: a = 23.598 Å, b = 5.589 Å, c = 14.307 Å and β = 120.63° (Chen et al., Bulletin of the Chemical Society of Japan, 2004; COD 1510016). The relaxed volume is 6.2% larger. In the measured cell, the relaxed fractional coordinates put the farthest atom 0.38 Å from its measured place. One Ag atom's 4 nearest S in the measured crystal lie at a mean of 2.36 Å, and in the relaxed one the same atoms lie at a mean of 2.56 Å. One Ag atom's 2 nearest Ta in the measured crystal lie at a mean of 2.80 Å, and in the relaxed one the same atoms lie at a mean of 2.98 Å. Either the calculation or the measurement may be at fault, since published coordinates are often much less sure than the cell.", "Measured: volume 25.37 Å³/atom (diffraction)."], "structure": {"cell": {"a": 24.344, "b": 5.942, "c": 13.573, "beta": 118.58}, "sites": [["K", "4a", 0, 0, 0], ["K", "8f", 0.1963, 0.4019, 0.1124], ["Ag", "4e", 0, 0.6644, 0.25], ["Ag", "8f", 0.1309, 0.182, 0.2993], ["Ta", "8f", 0.1294, 0.3166, 0.7825], ["S", "8f", 0.051, 0.4582, 0.1521], ["S", "8f", 0.0961, 0.1152, 0.8904], ["S", "8f", 0.1598, 0.088, 0.6826], ["S", "8f", 0.2142, 0.4766, 0.3992]], "relaxed_in": "r²SCAN+rVV10", "before_relaxation": {"source": "a measured one from the Crystallography Open Database", "space_group": "C2/c", "cell": {"a": 23.598, "b": 5.589, "c": 14.307, "beta": 120.63}, "sites": [["K", "4a", 0, 0, 0], ["K", "8f", 0.1923, 0.4577, 0.096], ["Ag", "4e", 0, 0.7186, 0.25], ["Ag", "8f", 0.123, 0.2155, 0.282], ["Ta", "8f", 0.1262, 0.2856, 0.7797], ["S", "8f", 0.0396, 0.4786, 0.1582], ["S", "8f", 0.092, 0.055, 0.8756], ["S", "8f", 0.1564, 0.0382, 0.6859], ["S", "8f", 0.2112, 0.4716, 0.3899]]}}, "notes_on_the_results": {"notes": ["DFT reaches this structure both by itself and after a learned potential has taken the relaxation's first steps. No distortion of lower symmetry was looked for, except any that an order of spins or orbitals brings, so the crystal may be unstable against one.", "Its volume ends 6% larger and its cell's b ends 6% longer than in the measured structure from which it began, which is beyond the usual error.", "Through its 4 S, Ag1 shares edges with 2 Ta, and corners with 4 Ag (Ag–S–Ag 106 to 113°). Through its 4 S, Ag2 shares edges with 2 Ta, and corners with 2 Ag (Ag–S–Ag 106 to 113°). Through its 4 S, Ta shares edges with 3 Ag. That count leaves out K.", "The relaxed crystal is itself among the listed phases, one from the Materials Project, and the Materials Project or the COD lists a sample in its space group.", "No moments survive from a start with parallel spins.", "The band gap is direct, at a point near k = (0, 0.49, 0). Here k is in the reciprocal axes of the conventional cell."], "on_the_method": {"known_error": "On compounds with a large volume per atom in our tests, it missed measured formation enthalpies by 0.06 eV per atom and volumes by 1.7% on average. Its competing phases and elements may have used any of our builds. Put on one zero, their energies agreed within 0.13 meV per atom in nine of ten, but about one magnetic run in fifty ended in another state."}}, "run_times": {"relaxation_and_ground_state": ["The learned potential PET-MAD, first guess at the structure, which DFT may not use (32 atoms): 21 s on 4 vCPUs (Intel Xeon).", "r²SCAN+rVV10 single point, 4 runs (32 atoms): from 10 s (12 k-points) to 22 s (60 k-points) on 16 vCPUs (AMD EPYC), summing to 62 s.", "r²SCAN+rVV10 relaxation, 3 runs (32 atoms): from 10 s (12 k-points, 2 steps) to 16 s (16 k-points, 5 steps) on 16 vCPUs (AMD EPYC), summing to 40 s.", "r²SCAN+rVV10 single point with band energies, 2 runs (32 atoms, 16 k-points): 39 s (bands at 60 k-points) and 40 s (bands at 49 k-points) on 16 vCPUs (AMD EPYC).", "r²SCAN+rVV10+SOC single point with band energies (32 atoms, 12 k-points, bands at 13 k-points): 38 s on 16 vCPUs (AMD EPYC).", "Together these used 60 vCPU-minutes."]}}